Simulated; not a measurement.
{"formula": "Y6Zn23P", "space_group": "Fm-3m", "property": "vacancy", "of": {"defect": "P vacancy", "charge": 0}, "method": {"name": "r²SCAN supercell, relaxed in a fixed cell", "program": "dft", "known_error": "In 25 pure metals the vacancy's energy was 0.3 eV from the measured one on average and up to 1.1 eV off; no alloy or metallic compound was checked, and of magnetic compounds only two oxides, whose O vacancies were 0.3 and 0.9 eV too high."}, "notes": ["It is in a supercell of 60 atoms that repeats every 8.9 Å.", "Its cell was run without spin, so no moment was looked for.", "In the compound the chemical potential of P is at most its element's, and wherever it is lower, the vacancy costs less by as much."], "values": {"formation_energy_with_its_atom_put_in_its_element_eV": 3.53, "the_same_with_no_atom_moved_eV": 3.6, "element_as": "black P (space group Cmce; measured enthalpies usually start from red P or else from white P, which lies higher)", "change_of_net_moment_muB": null}, "structure": {"cell": {"a": 12.655}, "sites": [["Y", "24e", 0.2864, 0, 0], ["Zn", "4a", 0, 0, 0], ["Zn", "24d", 0, 0.25, 0.25], ["Zn", "32f", 0.1254, 0.1254, 0.1254], ["Zn", "32f", 0.3276, 0.3276, 0.3276], ["P", "4b", 0.5, 0.5, 0.5]], "relaxed_in": "r²SCAN", "starting_structure": "a guess, made by putting other elements into another crystal's structure, and relaxing or resizing it with learned potentials"}, "ground_state": {"method": "r²SCAN", "program": "dft", "energy_above_hull_meV_per_atom": 0, "magnetic_order": "none"}, "notes_on_the_results": {"notes": ["Relaxing moves the nearest atoms: 6 Y by 0.06 Å inwards.", "A learned potential (PET-OMat) gave DFT its first guess, and found no other low minimum by pushing the atoms around this vacancy."]}, "run_times": {"this_property": ["The learned potential PET-OMat, relaxations of a supercell with a vacancy (59 atoms, 1 defect position): 48 s on 16 vCPUs (AMD EPYC).", "r²SCAN relaxation in a fixed cell, 2 runs (3×3×3 k-mesh): 22 s (60 atoms, 4 steps) and 23 s (59 atoms, 3 steps) on 16 vCPUs (AMD EPYC).", "r²SCAN single point, 3 runs: from 12 s (30 atoms, 300 k-points) to 54 s (59 atoms, 150 k-points) on 16 vCPUs (AMD EPYC), summing to 83 s.", "r²SCAN single point (30 atoms, 54 k-points): 22 s on 4 vCPUs (AMD EPYC).", "Together these used 48 vCPU-minutes.", "Its runs, timed or not, include those on the perfect crystal, but not any shared ones behind its element's energy."]}}